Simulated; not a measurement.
{"formula": "HfTa2N4", "space_group": "Cmcm", "property": "relaxed structure and formation energy", "method": {"name": "r²SCAN", "program": "dft", "known_error": "On compounds other than oxides and halides in our tests, it missed measured formation enthalpies by 0.06 eV per atom and volumes by 1.6% on average. Its competing phases and elements may have used any of our builds. Put on one zero, their energies agreed within 0.13 meV per atom in nine of ten, but about one magnetic run in fifty ended in another state."}, "notes": ["A learned potential took the relaxation's first steps, and DFT finished it. No distortion of lower symmetry was looked for, except any that an order of spins or orbitals brings, so the crystal may be unstable against one.", "The values with spin–orbit coupling rest on a further run, with no atom moved. All the others leave it out.", "The hull is built from a list of measured and predicted phases of these elements, in the same method. Most of those were relaxed by a learned potential and then loosely by DFT, which in a few left the potential's cell as it was.", "In our tests the cohesive energies of 22 transition metals missed by 0.4 eV per atom on average, and a compound carries its elements' errors in proportion.", "The states at the Fermi level are averaged over about 0.1 eV.", "A label such as N1 counts that element's sites, in the structure's order.", "The formation energy is relative to hcp Hf, bcc Ta and N₂ molecules.", "Our list of phases has no other structure of this formula, so none was compared."], "values": {"formation_energy_eV_per_atom": -1.439, "energy_above_hull_meV_per_atom": 59, "cohesive_energy_eV_per_atom": 7.36, "band_gap_eV": 0.0, "states_at_fermi_level_per_eV_per_atom": 0.36, "unenhanced_sommerfeld_coefficient_mJ_per_K2_per_mol_of_atoms": 0.84, "density_g_per_cm3": 12.76, "volume_Å3_per_atom": 11.09, "magnetic_order": "none", "formation_energy_with_spin_orbit_eV_per_atom": -1.433, "band_gap_with_spin_orbit_eV": 0.0, "states_at_fermi_level_with_spin_orbit_per_eV_per_atom": 0.36, "dimensions_of_bonding": 3, "is_polar": false, "nearest_neighbours_Å": {"Ta–N": 2.06, "Hf–N": 2.18}, "neighbours": {"Hf": "8 N (2 at 2.18, 4 at 2.25 and 2 at 2.85 Å), 2 Hf at 3.02 Å and 10 Ta (2 at 3.07, 4 at 3.48 and 4 at 3.63 Å)", "Ta": "6 N at 2.06 to 2.20 Å, 6 Ta at 2.98 to 3.62 Å and 5 Hf (1 at 3.07, 2 at 3.48 and 2 at 3.63 Å) [TaN₆ octahedron, angles 84 to 98°]", "N1": "4 Ta at 2.12 Å and 2 Hf at 2.85 Å", "N2": "2 Ta at 2.06 Å and 2 Hf at 2.18 Å", "N3": "3 Ta (2 at 2.16 and 1 at 2.20 Å) and 2 Hf at 2.25 Å"}, "lowest_mixture_of_other_formulas": [{"formula": "Ta3N5", "space_group": "Cmcm", "share_of_atoms": 0.381, "formation_energy_eV_per_atom": -1.274, "structure_is_from": "the Materials Project"}, {"formula": "Hf3N4", "space_group": "Pnma", "share_of_atoms": 0.333, "formation_energy_eV_per_atom": -1.873, "structure_is_from": "the Materials Project"}, {"formula": "TaN", "space_group": "P-62m", "share_of_atoms": 0.286, "formation_energy_eV_per_atom": -1.359, "structure_is_from": "the Materials Project"}], "energy_above_that_mixture_meV_per_atom": 59}, "structure": {"cell": {"a": 3.015, "b": 10.073, "c": 10.223}, "sites": [["Hf", "4c", 0, 0.1259, 0.25], ["Ta", "8f", 0, 0.3718, 0.0729], ["N", "4a", 0, 0, 0], ["N", "4c", 0, 0.4691, 0.25], ["N", "8f", 0, 0.2745, 0.6195]], "relaxed_in": "r²SCAN", "before_relaxation": {"source": "a calculated one from the Alexandria database", "space_group": "Cmcm", "cell": {"a": 3.032, "b": 10.143, "c": 10.234}, "sites": [["Hf", "4c", 0, 0.1257, 0.25], ["Ta", "8f", 0, 0.3705, 0.0743], ["N", "4a", 0, 0, 0], ["N", "4c", 0, 0.4711, 0.25], ["N", "8f", 0, 0.2747, 0.62]]}}, "notes_on_the_results": {"notes": ["Through its 8 N, Hf shares faces with 2 Hf, edges with 10 Ta, and corners with 2 Hf and 4 Ta. Through its 6 N, Ta shares edges with 5 Hf and 5 Ta, and corners with 2 Hf and 3 Ta (Ta–N–Ta 123 to 180°).", "No lower state came from starting with parallel or opposed spins."]}, "run_times": {"relaxation_and_ground_state": ["The learned potential PET-MAD, first guess at the structure, which DFT may not use (14 atoms): 13 s on 4 vCPUs (Intel Xeon).", "r²SCAN single point, 9 runs (14 atoms): from 10 s (80 k-points, spin-polarised) to 80 s (240 k-points, spin-polarised, light settings) on 4 vCPUs, summing to 3.9 min.", "r²SCAN single point (28 atoms, 120 k-points, spin-polarised, light settings): 3 s on one H100 GPU.", "r²SCAN single point (28 atoms, 120 k-points, spin-polarised, light settings): 32 s on 16 vCPUs (Intel Xeon).", "r²SCAN relaxation (14 atoms, 240 k-points, 7 steps): 38 s on 4 vCPUs (Intel Xeon Platinum 8259CL).", "r²SCAN relaxation (14 atoms, 640 k-points, 6 steps): 4 s on one H100 GPU.", "r²SCAN single point with band energies (14 atoms, 324 k-points, bands at 274 k-points): 25 s on 4 vCPUs (AMD EPYC 9R45).", "r²SCAN single point with density of states (14 atoms, 180 k-points, 1,440-point k-mesh for the density of states): 21 s on 4 vCPUs (AMD EPYC).", "r²SCAN+SOC single point with density of states (14 atoms, 180 k-points, 1,440-point k-mesh for the density of states): 64 s on 16 vCPUs (Intel Xeon).", "Together these used 48 vCPU-minutes and 7 s of an H100."]}}